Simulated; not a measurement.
{"formula": "Ga2S3", "space_group": "Cc", "property": "the electronic and static permittivities, Born charges and optical vibrations at Γ", "method": {"name": "the dielectric response, starting from the crystal as relaxed in revPBE", "program": "our DFT code", "run_in": "revPBE", "as_run": ["Our DFT code calculated the response to a field and the vibrations at Γ by perturbation theory in revPBE, for the relaxed crystal. The k-mesh may be coarse for the vibrations. It wasn't refined further, since a small error in their forces would change the static permittivity by under 4%."], "by_quantity": ["birefringence: revPBE, of the electrons alone, at long wavelengths; in size", "refractive index: revPBE, of the electrons alone, at long wavelengths"], "in_general": "Perturbation theory gives the electronic permittivity and, except in most magnets, the Born charges. Where it can't take the ground state's functional, another stands in. Harmonic vibrations give the ions' part. Against measurements, r²SCAN's electronic permittivity was typically 5% off (HSE06's 2%), at worst 31% high or 66% low, and the top frequency 3%. Across 120 crystals, r²SCAN's static permittivity was typically 4% off below 20, and 21% above. Our DFT code gives the electrons' response and force constants. A repeat uses VASP. Our own scripts take slopes where runs give only forces or Berry phases, impose symmetry and sum rules, find the modes, and apply Gonze and Lee's formulas."}, "notes": ["Our DFT code calculated the response to a field and the vibrations at Γ by perturbation theory in revPBE, for the relaxed crystal. The k-mesh may be coarse for the vibrations. It wasn't refined further, since a small error in their forces would change the static permittivity by under 4%."], "structure": {"cell": {"a": 11.663, "b": 6.658, "c": 7.194, "beta": 121.12}, "sites": [["Ga", "4a", 0, 0.0628, 0], ["Ga", "4a", 0.1598, 0.4016, 0.4888], ["S", "4a", 0.0361, 0.4066, 0.1063], ["S", "4a", 0.1963, 0.0963, 0.6382], ["S", "4a", 0.3635, 0.4221, 0.1183]], "relaxed_in": "revPBE", "starting_structure": "a measured one from the Crystallography Open Database"}, "values": {"electronic_permittivity": 5.67, "static_permittivity": 10.2, "refractive_index": 2.381, "birefringence": 0.09, "lowest_optical_vibration_at_Γ_in_cm⁻¹": 71, "highest_vibration_at_Γ_without_the_longitudinal_shift_in_cm⁻¹": 379, "highest_vibration_at_Γ_with_the_longitudinal_shift_in_cm⁻¹": 405}, "notes_on_the_results": {"notes": ["Electronic permittivity ε∞, with the ions held: 5.70 along b, and from 5.44 to 5.87 in the plane of a and c, with a mean of 5.67. Well below the gap and above the vibrations, the mean gives a refractive index of 2.381, and the birefringence is 0.090.", "Born charges in e, as means over directions: Ga1 +2.72 (principal values +2.40, +2.58 and +3.17), Ga2 +2.70 (principal values +2.25, +2.70 and +3.16), S1 −1.92 (principal values −2.54, −2.32 and −0.91), S2 −1.62 (principal values −2.55, −1.23 and −1.08), S3 −1.88 (principal values −2.42, −2.35 and −0.88).", "Static permittivity, with the ions free and the cell held: 9.50 along b, and from 8.40 to 12.6 in the plane of a and c, with a mean of 10.2. Of the 4.50 that the ions add to the mean, 0.85 comes from the vibration at 82 cm⁻¹ (kinetic energy 66% S and 34% Ga), 0.78 from that at 280 cm⁻¹ (73% S and 27% Ga) and 0.36 from that at 294 cm⁻¹ (81% S and 19% Ga). The lowest vibration that adds 0.1 or more is at 71 cm⁻¹ (53% Ga and 47% S), and adds 0.27. The polar vibrations' mean frequency, weighted by what each adds and taken over inverse squares, is 127 cm⁻¹.", "Optical vibrations at Γ, without the longitudinal shift, run from 71 to 379 cm⁻¹, and number 27. The lowest one's kinetic energy is 53% Ga and 47% S, and the highest one's 80% S and 20% Ga. With the field that a long polar wave brings, the highest frequency in any direction is 405 cm⁻¹, and that vibration's kinetic energy is 73% S and 27% Ga."]}, "run_times": {"this_calculation": ["Our DFT code, revPBE DFPT Γ-point phonons, permittivity and Born charges with their ground state (10 atoms, 4×4×4 k-mesh, 4×4×4 k-mesh for the density and further k-points of its own for the field's response): 32 s on 16 vCPUs (AMD EPYC)."]}}